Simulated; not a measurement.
{"property": "adsorption energy", "adsorbate": "H", "adsorbate_name": "hydrogen atom", "adsorbate_formula": "H", "surface": "a free monolayer of MoS₂", "series": ["Adsorption of single atoms on a free monolayer of MoS₂, changing the element", "Adsorption of H on layered materials, changing the material"], "definition": "The energy of the slab with one adsorbate, less those of the relaxed clean slab and the free adsorbate, so that a negative one means binding. It has no zero-point, thermal or spin–orbit term.", "method": "Plane-wave PAW DFT, with a dipole correction and Gaussian smearing of 0.01 eV, extrapolated to none. r²SCAN+rVV10 relaxed the slabs at a cutoff of 570 eV with a shifted 2×2 mesh. rev-vdW-DF2, RPBE-D3, HSE06-D3 and ωB97M-V are self-consistent single points on those structures, at 510 eV (570 for ωB97M-V). D3 is the dftd3 library's, with zero damping for RPBE and Becke–Johnson damping for HSE06. The free adsorbate is in a box, at Γ. The DFT code's cutoffs are the middle of a smooth edge, and its single points have its search for lower electronic states. Its runs with the adsorbate are spin-polarised, with the total moment held.", "slab": "The sheet has the bulk crystal's lattice, and one atom is held so that it can't drift. Its cell has 32 S and 16 Mo, and one adsorbate on one side, which is 0.72 per nm².", "search": "The learned potential PET-MAD with D3 and another learned potential proposed poses from 128 starts and 32 further moves. DFT took a few steps in 7 trials, and went on to relax 3. The search didn't look for reactions with the surface or for sites beneath it, which may lie lower. Starts were put in contact, so a barrier may lie between the gas and a structure here.", "known_errors": "Against 9 measured energies of hydrocarbons, N₂ and CO on graphite or graphene, r²SCAN+rVV10 passed our check. It missed them by 0.01 eV on average (3% of their mean), and changes between like cases by 0.02 eV (7%). The other methods' errors in the energies were 6% in rev-vdW-DF2 and 6% in RPBE-D3. None of those adsorbates was a radical or a reactive fragment, so this case counts as unchecked. In 76 adsorptions of molecules on silicon and, less often, its oxide and nitride, mostly weak ones, the mean differences from our values corrected to CCSD(T) were 8% (0.05 eV) for r²SCAN+rVV10, 10% for rev-vdW-DF2, 12% for ωB97M-V, 15% for RPBE-D3 and 17% for HSE06-D3. In 70 random cases, two searches that were at least as thorough as this one differed by over 0.05 eV in five (by up to 1.2 eV, or about 50%), and in a sixth only one of them found a minimum with the molecule whole. So a lower structure is missed in a few per cent or more. In 25 cases, 1.3 to 2 times the area moved the energy by 0.02 eV on average (1%), and 0.19 at most. In 27 cases on nine crystalline faces, a slab half as thick again moved it by 0.01 eV on average (1%) and 0.08 at most, but on rutile TiO₂(110) the thickness moved it by up to 0.3 eV (12%).", "adsorption_energy_eV": {"r²SCAN+rVV10": -0.76, "rev-vdW-DF2": -0.79, "RPBE-D3": -0.69, "HSE06-D3": -0.76, "ωB97M-V": -0.81}, "agreement": "The 5 functionals agree on the sign. They span 0.12 eV, or 16% of r²SCAN+rVV10's value.", "the_same_from_half_of_H2_eV": {"r²SCAN+rVV10": 1.58, "rev-vdW-DF2": 1.64, "RPBE-D3": 1.6, "HSE06-D3": 1.51, "ωB97M-V": 1.55}, "in_r²SCAN+rVV10": {"geometry": {"about": "A bond here is a distance within 0.4 Å of the sum of two covalent radii, or 0.3 Å with H.", "binding": "It is bonded to 1 S of the surface.", "bonds_to_the_surface": {"adsorbate H to surface S (which had bonds to 3 Mo)": {"ang": [1.39], "bond_index_ICOBI": [0.77]}}, "height_of_its_lowest_H_over_the_outermost_S_ang": 1.12, "largest_move_in_the_slab_but_for_H_ang": {"S": 0.25}, "shortest_distance_to_its_periodic_images_ang": 12.69}, "parts_of_the_energy_eV": {"straining_the_slab": 0.37, "joining_the_two_in_those_shapes": -1.13}, "rVV10's_term_within_the_whole_eV": -0.03, "bader_charges_e": {"net_on_the_adsorbate's_atoms": 0.03, "at_its_closest_bonds_before_and_after": {"surface S (which had bonds to 3 Mo)": [-0.66, -0.45]}}, "shift_of_the_vacuum_level_on_adsorption_eV": -0.15, "moments_muB": {"free_adsorbate": 1.0, "clean_slab": 0.0, "slab_with_the_adsorbate": 1.0, "of_which_on_the_adsorbate_by_hirshfeld": 0.08, "largest_on_an_atom_of_the_slab": {"Mo": 0.59}}, "vibrations": {"about": "Harmonic and unscaled. The slab is fixed. Modes against the surface are rough, and those under 100 cm⁻¹ aren't listed.", "adsorbed_per_cm": [2136, 640, 567], "change_of_zero_point_energy_on_adsorption_eV": 0.21}, "other_relaxed_structures": [{"binding": "It is bonded to 3 Mo of the surface.", "closest_bonds": ["adsorbate H to surface Mo (which had bonds to 6 S), 1.85 Å", "adsorbate H to surface Mo (which had bonds to 6 S), 1.85 Å"], "energy_from_the_same_zero_eV": -0.55}, {"binding": "It is near enough to the surface's S for a long or partial bond.", "closest_bonds": ["adsorbate H to surface S (which had bonds to 3 Mo), 1.71 Å"], "energy_from_the_same_zero_eV": -0.36}], "structure": {"about": "In Å, from the slab's nearest atom, with z along the outward normal.", "cell_ang": [[12.693, 0.0, 0.0], [-6.346, 10.992, 0.0], [0.0, 0.0, 20.0]], "adsorbate": ["H 0.00 1.01 0.96"], "nearest_atoms_of_the_slab": ["S 0.00 0.00 0.00", "S 1.60 2.66 -0.16", "S -1.60 2.66 -0.16", "Mo 1.59 0.81 -1.68", "Mo -1.59 0.81 -1.68", "S 3.19 -0.13 -0.15", "S -3.19 -0.13 -0.15", "Mo 0.00 3.55 -1.72", "Mo 0.00 -2.00 -1.80", "S 0.00 -0.11 -3.23"]}}, "orbital_levels_from_the_vacuum_eV": {"about": "A thin slab's edges differ from a thick crystal's, and may be those of either face. An empty level within 1.2 eV of the vacuum is left out.", "r²SCAN+rVV10": {"clean_slab_over_the_whole_zone": {"highest_filled": -6.16, "lowest_empty": -4.4}, "free_adsorbate": {"highest_filled": -7.98}, "clean_slab_on_the_mesh": {"highest_filled": -6.19, "lowest_empty": -4.34}, "with_the_adsorbate_on_the_mesh": {"highest_filled": -5.24, "lowest_empty": -4.42, "shares_of_those_on_the_adsorbate": [0.1, 0.08]}}, "HSE06": {"clean_slab_over_the_whole_zone": {"highest_filled": -6.38, "lowest_empty": -4.23}, "free_adsorbate": {"highest_filled": -8.71}, "clean_slab_on_the_mesh": {"highest_filled": -6.44, "lowest_empty": -4.16}, "with_the_adsorbate_on_the_mesh": {"highest_filled": -5.59, "lowest_empty": -4.15, "shares_of_those_on_the_adsorbate": [0.09, 0.08]}}}, "runs_below": "They are those on the slab with its adsorbate, and any that ran out of memory. The references' had like inputs, and are left out with their warnings. The first steps were stopped after six on purpose, which the DFT code can call a failure.", "run_times": ["relaxations with a learned potential, and not DFT, 2 runs (49 atoms): 1 to 7 s each on one shared H100.", "anneals by molecular dynamics, and relaxations with a learned potential, and not DFT (49 atoms): 35 s on one shared H100.", "search for poses with the learned potential PET-MAD-S 1.6.0 and D3 (49 atoms): 124 s on 16 vCPUs (AMD EPYC).", "r²SCAN+rVV10 first steps from several poses in the DFT code, 2 runs (49 atoms): 315 to 442 s each on 8 vCPUs (AMD EPYC).", "r²SCAN+rVV10 relaxation, 2 runs (49 atoms): 95 to 191 s each on 8 vCPUs (AMD EPYC).", "r²SCAN+rVV10 forces at displaced structures, for vibrations, in the DFT code (49 atoms): 268 s on 8 vCPUs (AMD EPYC).", "r²SCAN+rVV10 single point, 3 runs (49 atoms): 182 to 263 s each on 8 vCPUs (AMD EPYC).", "rev-vdW-DF2 and RPBE single points (49 atoms): 259 s on 8 vCPUs (AMD EPYC).", "HSE06 single point (49 atoms): 30 s on one H100.", "ωB97M-V single point (49 atoms): 93 s on one H100."]}